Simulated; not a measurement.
{"property": "charge levels of a point defect", "host": "hexagonal La₂O₃", "formula": "La2O3", "space_group": "P-3m1", "defect": "C on a site of La", "symbol": "C_La", "method": "The defects' values and the gaps are calculated by DFT, and not measured. The main ones are the hybrid HSE06's, with PBE0's and r²SCAN's beside them where those were obtained. The program is the DFT code, a plane-wave PAW code, at 420 eV, with one mean-value k-point in each supercell. In every functional the cell is held at r²SCAN's lattice, and the host's sites and the distances between them are r²SCAN's. At each charge r²SCAN relaxed many starts in the small cell (sites, bonds made or broken, spins and random moves), and the best of those in the main cell. HSE06 then relaxed the best few at the charges that might be stable, with further starts where a carrier might settle on one atom. PBE0, whose gap is wider, relaxed HSE06's lowest states again. Charged cells have Kumagai and Oba's correction (Phys. Rev. B 89, 195205), by our own code, with the static permittivity. Band edges are the perfect crystal's in the same functional, a hybrid's from a coarse mesh plus r²SCAN's change to a fine one, and they aren't shifted to the measured gap. As a check of the size, r²SCAN's lowest structures were relaxed again in the large cell. There is no spin–orbit coupling, dispersion term or vibrational energy. Each run's spin is collinear and fixed. Open shells with no net spin were tried only on dangling bonds in a covalent crystal, or where some moments had turned over by themselves. Holes on separate anions were mostly tried only with parallel spins, so their net spin is undecided.", "known_error": "Against 60 measured levels of pairs, most of them in Si and none a deep one in an oxide, this method's HSE06 missed by 0.09 eV on average and by at most 0.42, so close levels or spins may be in the wrong order, and 14 of the 60 came out metastable or at or beyond a band's edge. Against 18 measured binding energies HSE06 missed by 0.21 eV on average and by at most 0.74, nearly always binding too strongly. Other functionals' values weren't checked against measurements. Levels in wide-gap oxides and nitrides are probably less sure, since they move with the share of exact exchange. The large cell moved about 95% of r²SCAN's levels and bindings by 0.09 eV or less, though it tends to move a layered host's further. Searching 61 defects again, with three times the random moves, found a lower state in HSE06 for 5 of them, by 0.2 to 0.5 eV, and at 7 of 183 stable charges.", "definitions": "Each charge has the lowest sites, shape and spin that were found for it, so a level may join states on unlike sites. Levels are thermodynamic. Stable charges, structures and unlabelled values are HSE06's. A level at or just beyond an edge is of a localised state, and may lie inside the real gap, above all where HSE06's is too narrow. Another functional's values are for the same charges, from its own valence band, and may lie outside its own gap. They're left out where no such state was obtained in it, or its lowest isn't counted. A state isn't counted if a carrier has over 30% of its weight spread on the far half of the atoms, so shallow, hydrogen-like levels are missing, and such a donor or acceptor shows as charged across the gap. Nor is one in which the host breaks down at an extreme charge, by joining its anions with more holes than the parts bring or by further atoms leaving their sites, though most that have a milder charge's shape do count, as do most pairs with v_O at +2. Such states weren't searched in full. A state's energy is its cell's less the perfect cell's, with its electrons exchanged at the valence band's top and no reservoir for its atoms. Its nearest atoms are in Å from its middle. An atom's moment is the spin in its share of the cell, which can be a neighbour's dangling bond's. A small v is a vacancy.", "notes_with_values_in_HSE06_unless_they_name_another_method": ["Some of these results are doubtful; see the notes after them."], "band_gap_eV": {"HSE06": 5.31, "PBE0": 6.05, "r2SCAN": 4.23}, "stable_charges_in_HSE06": [4, 3, 2, 1, -3, -4, -5], "charge_transition_levels": [{"transition": "(+4/+3)", "above_valence_band_eV": {"HSE06": 0.37, "PBE0": 0.75}, "below_conduction_band_in_HSE06_eV": 4.94}, {"transition": "(+3/+2)", "above_valence_band_eV": {"HSE06": 0.43}, "below_conduction_band_in_HSE06_eV": 4.87}, {"transition": "(+2/+1)", "above_valence_band_eV": {"HSE06": 0.66, "r2SCAN": -0.04, "r2SCAN_in_the_large_cell": -0.12}, "below_conduction_band_in_HSE06_eV": 4.64}, {"transition": "(+1/-3)", "above_valence_band_eV": {"HSE06": 4.03, "PBE0": 4.42, "r2SCAN": 3.25, "r2SCAN_in_the_large_cell": 3.26}, "below_conduction_band_in_HSE06_eV": 1.27}, {"transition": "(-3/-4)", "above_valence_band_eV": {"HSE06": 4.3, "PBE0": 4.7, "r2SCAN": 3.3}, "below_conduction_band_in_HSE06_eV": 1.01}, {"transition": "(-4/-5)", "above_valence_band_eV": {"HSE06": 4.39, "PBE0": 4.8, "r2SCAN": 3.9}, "below_conduction_band_in_HSE06_eV": 0.91}], "levels_of_metastable_charges_between": [{"transition": "(+1/0)", "above_valence_band_eV": {"HSE06": 4.75, "r2SCAN": 3.94}, "below_conduction_band_in_HSE06_eV": 0.55}, {"transition": "(0/-1)", "above_valence_band_eV": {"HSE06": 3.34, "r2SCAN": 2.51}, "below_conduction_band_in_HSE06_eV": 1.96}, {"transition": "(-1/-2)", "above_valence_band_eV": {"HSE06": 4.45, "PBE0": 4.85, "r2SCAN": 3.41, "r2SCAN_in_the_large_cell": 3.43}, "below_conduction_band_in_HSE06_eV": 0.86}, {"transition": "(-2/-3)", "above_valence_band_eV": {"HSE06": 3.59, "PBE0": 3.98, "r2SCAN": 3.15, "r2SCAN_in_the_large_cell": 3.11}, "below_conduction_band_in_HSE06_eV": 1.71}], "states": [{"method": "HSE06", "charge": 4, "stable_for_fermi_levels_eV": [0.0, 0.37], "net_spin_μB": 3, "structure": "One O lies between the sites, with 1 C at 1.27 Å, 3 O at 2.21 to 2.69 Å and 3 La at 2.67 to 3.21 Å. One C lies between the sites, with 3 O at 1.27 to 1.30 Å and 2 La at 3.11 to 3.24 Å. A 7-fold site of La is empty, 1.48 Å from the O and 1.17 Å from the C. A 4-fold site of O is empty, 1.03 Å from the O and 2.09 Å from the C. The two empty sites are 2.37 Å apart. Those two atoms are 1.27 Å apart. Its largest moments, in μB, are 0.91 on O, 0.91 on O and 0.88 on O.", "energy_eV": {"HSE06": 6006.085}, "of_which_Kumagai_Oba_correction_eV": 0.003, "nearest_atoms": ["O 0.42 0.08 0.16", "C -0.40 -0.68 -0.45", "O -0.76 -1.83 -0.04", "O -0.83 -0.30 -1.63", "La 1.02 3.21 0.51", "La 3.04 -0.30 0.51", "O -3.08 0.95 -0.20", "La 1.07 0.90 -2.87", "O 1.16 -1.56 2.17", "O 1.01 3.00 -1.85", "O 2.88 -0.20 -1.86", "O 2.70 1.84 1.82", "O -0.97 2.13 2.08", "O -3.08 -1.49 2.08", "La -0.98 -2.60 -2.83", "La 0.98 0.83 3.53", "La 1.04 -3.74 0.50", "O 0.89 -3.67 -1.89", "O -1.01 -0.29 4.13", "O 2.94 -2.55 -0.19", "La -2.97 0.89 -2.55", "La -2.97 0.88 3.50"], "next_state_found": {"method": "HSE06", "higher_by_eV": {"HSE06": 0.0}, "net_spin_μB": 1, "structure": "One O lies between the sites, with 1 C at 1.27 Å, 3 O at 2.21 to 2.68 Å and 3 La at 2.67 to 3.23 Å. One C lies between the sites, with 3 O at 1.27 to 1.30 Å and 1 La at 3.11 Å. A 7-fold site of La is empty, 1.48 Å from the O and 1.17 Å from the C. A 4-fold site of O is empty, 1.04 Å from the O and 2.09 Å from the C. The two empty sites are 2.37 Å apart. Those two atoms are 1.27 Å apart. Its largest moments, in μB, are 0.91 on O, -0.91 on O and 0.88 on O. With opposed moments it may be a broken-symmetry stand-in, in which case the true spin state and the gaps to other spins may differ."}}, {"method": "HSE06", "charge": 3, "stable_for_fermi_levels_eV": [0.37, 0.43], "net_spin_μB": 2, "structure": "One C lies between the sites, with 3 O at 1.27 to 1.30 Å and 2 La at 3.09 to 3.20 Å. A 7-fold site of La is empty, 1.21 Å from the C. Of the host's other atoms, these have drawn apart: O–La from 2.37 to 3.19 Å. Its largest moments, in μB, are 0.91 on O and 0.89 on O.", "energy_eV": {"HSE06": 6006.455}, "of_which_Kumagai_Oba_correction_eV": -0.149, "nearest_atoms": ["C 0.30 -0.19 -0.49", "O 1.11 0.58 0.13", "O -0.01 -1.37 -0.09", "O -0.15 0.19 -1.65", "O -2.41 1.45 -0.23", "O -0.31 2.59 2.06", "O 1.82 -1.09 2.15", "O -2.55 -1.14 2.14", "La -0.31 -2.13 -2.82", "La 1.75 1.39 -2.87", "La 1.72 -3.27 0.50", "O 3.55 0.27 -1.86", "O 1.59 -3.21 -1.90", "La 3.72 0.16 0.51", "O -0.32 0.18 4.12", "La -2.30 1.36 -2.55", "La -2.32 1.24 3.45", "La -0.43 -2.08 3.48", "La 1.66 1.30 3.53"], "next_state_found": {"method": "HSE06", "higher_by_eV": {"HSE06": 0.03}, "net_spin_μB": 2, "structure": "One C lies between the sites, with 3 O at 1.27 to 1.31 Å and 2 La at 3.07 to 3.14 Å. A 7-fold site of La is empty, 1.26 Å from the C. Of the host's other atoms, these have drawn apart: La–O from 2.37 to 3.18 Å. Its largest moments, in μB, are 0.91 on O and 0.90 on O."}}, {"method": "HSE06", "charge": 2, "stable_for_fermi_levels_eV": [0.43, 0.66], "net_spin_μB": 1, "structure": "One C lies 0.84 Å from a 7-fold site of La, with 3 O at 1.29 Å. One O lies between the sites, with 1 C at 1.29 Å, 2 O at 2.24 Å and 3 La at 2.61 to 3.11 Å. One O lies between the sites, with 4 La at 2.33 to 2.50 Å, 3 O at 2.35 to 2.87 Å and 1 C at 2.92 Å. A 4-fold site of O is empty, 1.62 Å from the C, 1.95 Å from the O and 1.32 Å from the O. A 4-fold site of O is empty, 2.37 Å from the C, 1.10 Å from the O and 3.98 Å from the O. The two empty sites are 2.89 Å apart. Of the host's other atoms, these have drawn apart: La–O from 2.37 to 3.10 Å. Its largest moments, in μB, are 0.68 on O and 0.29 on O.", "energy_eV": {"HSE06": 6006.887}, "of_which_Kumagai_Oba_correction_eV": -0.26, "nearest_atoms": ["C -0.63 -0.36 0.89", "O 0.49 0.29 0.81", "O -0.75 -0.44 -2.03", "O -0.63 -1.65 0.89", "O -1.74 0.30 0.89", "La -0.50 -2.70 -1.55", "La -2.59 0.91 -1.54", "O -2.62 -1.50 -2.96", "La 1.39 0.78 -1.59", "La 1.32 3.10 1.76", "La 3.36 -0.43 1.78", "La -0.56 -0.28 -4.49", "O 3.23 -0.26 -0.60", "O 1.40 2.92 -0.64", "O 3.10 1.76 3.06", "O -0.54 2.26 -2.98", "O 1.72 -1.60 -2.93", "O -0.54 2.35 3.26", "O 1.75 -1.65 3.29", "O -2.86 -1.61 3.28", "La 1.43 0.81 4.73", "O -0.53 -2.55 -5.03", "O -2.52 0.83 -5.07"], "next_state_found": {"method": "HSE06", "higher_by_eV": {"HSE06": 0.03}, "net_spin_μB": 1, "structure": "One C lies between the sites, with 3 O at 1.27 to 1.31 Å and 2 La at 3.09 to 3.10 Å. A 7-fold site of La is empty, 1.28 Å from the C. Of the host's other atoms, these have drawn apart: La–O from 2.37 to 3.14 Å and O–La from 2.37 to 3.08 Å. Its largest moments, in μB, are 0.90 on O."}}, {"method": "HSE06", "charge": 1, "stable_for_fermi_levels_eV": [0.66, 4.03], "net_spin_μB": 0, "structure": "One C lies 0.81 Å from a 7-fold site of La, with 3 O at 1.29 Å. One O lies between the sites, with 4 La at 2.32 to 2.53 Å, 1 C at 2.81 Å and 3 O at 2.85 to 2.86 Å. One O lies between the sites, with 1 C at 1.29 Å, 2 O at 2.24 Å and 3 La at 2.67 to 3.04 Å. A 4-fold site of O is empty, 2.30 Å from the C, 3.74 Å from the O and 1.02 Å from the O. A 4-fold site of O is empty, 1.64 Å from the C, 1.17 Å from the O and 2.05 Å from the O. The two empty sites are 2.89 Å apart.", "energy_eV": {"HSE06": 6007.549}, "of_which_Kumagai_Oba_correction_eV": -0.175, "nearest_atoms": ["C 0.00 0.72 0.86", "O 0.00 0.71 -1.95", "O 0.01 -0.57 0.84", "O -1.12 1.37 0.85", "O 1.12 1.38 0.85", "La 0.00 -1.58 -1.63", "La -2.00 1.85 -1.61", "La 1.99 1.85 -1.62", "La 2.03 -2.64 1.71", "La -2.04 -2.64 1.71", "La 0.00 0.75 -4.47", "O 0.00 -3.46 2.96", "O -1.87 -2.63 -0.69", "O 1.86 -2.63 -0.69", "O -0.01 3.33 -3.08", "O -2.30 -0.59 -3.03", "O 2.30 -0.60 -3.03", "O 2.28 -0.61 3.25", "O -2.28 -0.61 3.24", "O -0.01 3.40 3.22", "La 0.00 -1.51 4.62", "O 0.00 -1.50 -5.04", "O -3.82 0.76 -0.66"], "next_state_found": {"method": "HSE06", "higher_by_eV": {"HSE06": 0.04}, "net_spin_μB": 0, "structure": "One C lies between the sites, with 3 O at 1.27 to 1.31 Å and 2 La at 3.02 to 3.04 Å. One O lies between the sites, with 4 La at 2.31 to 2.58 Å and 3 O at 2.88 to 2.90 Å. A 7-fold site of La is empty, 1.33 Å from the C and 3.50 Å from the O. A 4-fold site of O is empty, 2.73 Å from the C and 1.05 Å from the O. The two empty sites are 2.45 Å apart. Those two atoms are 3.69 Å apart. Of the host's other atoms, these have drawn apart: La–O from 2.37 to 3.18 Å and La–O from 2.37 to 3.13 Å."}}, {"method": "HSE06", "charge": 0, "stable_for_fermi_levels_eV": null, "net_spin_μB": 1, "structure": "One C lies 0.79 Å from a 7-fold site of La, with 3 O at 1.29 to 1.30 Å. One O lies between the sites, with 1 C at 1.30 Å, 2 O at 2.24 Å and 3 La at 2.65 to 2.95 Å. One O lies between the sites, with 4 La at 2.32 to 2.54 Å, 1 C at 2.79 Å and 3 O at 2.86 to 2.88 Å. One O lies between the sites, with 1 C at 1.29 Å, 2 O at 2.24 Å and 3 La at 2.67 to 3.04 Å. A 4-fold site of O is empty, 2.28 Å from the C, 3.13 Å from the O and 3.72 Å from the O. A 4-fold site of O is empty, 1.66 Å from the C, 2.09 Å from the O and 1.13 Å from the O. A 4-fold site of O is empty, 2.30 Å from the C, 1.01 Å from the O and 3.66 Å from the O. Its largest moments, in μB, are 0.17 on La, 0.16 on La and 0.12 on La.", "energy_eV": {"HSE06": 6012.302}, "of_which_Kumagai_Oba_correction_eV": 0}, {"method": "HSE06", "charge": -1, "stable_for_fermi_levels_eV": null, "net_spin_μB": 0, "structure": "One C lies between the sites, with 2 O at 1.30 to 1.31 Å and 3 La at 2.82 to 3.20 Å. A 7-fold site of La is empty, 1.67 Å from the C.", "energy_eV": {"HSE06": 6015.646}, "of_which_Kumagai_Oba_correction_eV": 0.272}, {"method": "HSE06", "charge": -2, "stable_for_fermi_levels_eV": null, "net_spin_μB": 1, "structure": "One C lies between the sites, with 2 O at 1.35 to 1.41 Å and 3 La at 2.53 to 2.97 Å. A 7-fold site of La is empty, 1.85 Å from the C. Of the host's other atoms, these have drawn together: O–La from 3.67 to 2.60 Å. Its largest moments, in μB, are 0.52 on C, 0.11 on O, 0.11 on O and 0.11 on La.", "energy_eV": {"HSE06": 6020.091}, "of_which_Kumagai_Oba_correction_eV": 0.605}, {"method": "HSE06", "charge": -3, "stable_for_fermi_levels_eV": [4.03, 4.3], "net_spin_μB": 2, "structure": "One O lies between the sites, with 1 C at 1.26 Å, 4 La at 2.61 to 3.29 Å and 3 O at 2.69 to 3.16 Å. One C lies on a 6-fold site of O, with 1 O at 1.26 Å and 5 La at 2.60 to 2.86 Å. A 7-fold site of La is empty, 1.87 Å from the O and 2.97 Å from the C. Those two atoms are 1.26 Å apart. Of the host's other atoms, these have drawn together: O–La from 3.67 to 2.62 Å. Its largest moments, in μB, are 1.07 on C and 0.43 on O.", "energy_eV": {"HSE06": 6023.684}, "of_which_Kumagai_Oba_correction_eV": 1.099, "nearest_atoms": ["O -0.32 -0.19 -0.11", "C 0.20 -1.14 -0.76", "O 0.12 3.73 1.63", "La 0.15 -3.28 -2.23", "La -1.91 0.21 -2.15", "O 2.28 0.05 1.67", "La -1.86 -2.04 0.99", "O -2.19 0.05 1.81", "La 2.15 0.21 -2.15", "La 2.12 -2.11 0.98", "O 2.12 -2.11 -2.86", "O 2.37 2.60 -0.78", "O 0.12 1.29 -2.76", "O -1.85 -2.12 -2.84", "O -2.14 2.64 -0.75", "O 0.12 -3.24 1.60", "O 0.11 1.29 4.23", "O -3.79 -0.93 -0.67", "La 0.12 3.53 -2.06", "O 2.07 -4.44 -0.63"], "next_state_found": {"method": "HSE06", "higher_by_eV": {"HSE06": 0.33}, "net_spin_μB": 2, "structure": "One C lies between the sites, with 1 O at 1.28 Å and 3 La at 2.50 to 2.63 Å. A 7-fold site of La is empty, 1.93 Å from the C. Of the host's other atoms, these have drawn together: O–La from 3.67 to 2.60 Å. Its largest moments, in μB, are 1.19 on C, 0.29 on O, 0.10 on La and 0.10 on La."}}, {"method": "HSE06", "charge": -4, "stable_for_fermi_levels_eV": [4.3, 4.39], "net_spin_μB": 1, "structure": "One C lies 0.39 Å from a 6-fold site of O, with 1 O at 1.32 Å and 5 La at 2.44 to 2.90 Å. A 7-fold site of La is empty, 3.10 Å from the C. Of the host's other atoms, these have drawn together: O–La from 3.67 to 2.64 Å. Its largest moments, in μB, are 0.53 on C and 0.21 on O.", "energy_eV": {"HSE06": 6027.983}, "of_which_Kumagai_Oba_correction_eV": 1.707, "nearest_atoms": ["C 0.04 -1.27 -0.89", "O -0.51 -0.39 -0.06", "La 0.00 -3.31 -2.22", "O -0.04 3.69 1.67", "O 2.13 0.02 1.68", "La 1.93 0.08 -2.13", "La -1.95 0.05 -2.08", "La 1.90 -2.13 0.97", "O -2.38 -0.02 1.83", "La -1.99 -2.11 1.00", "O 2.01 -2.21 -2.89", "O -2.07 -2.25 -2.86", "O 2.20 2.61 -0.71", "O -2.30 2.65 -0.67", "O -0.02 1.28 -2.75", "O -0.04 -3.32 1.65", "O -0.05 1.24 4.23", "La -0.04 3.49 -2.04", "O 1.93 -4.56 -0.63"], "next_state_found": {"method": "HSE06", "higher_by_eV": {"HSE06": 0.03}, "net_spin_μB": 1, "structure": "One O lies between the sites, with 1 C at 1.32 Å, 2 La at 2.50 to 2.51 Å and 3 O at 2.65 to 3.09 Å. One C lies on a 6-fold site of O, with 1 O at 1.32 Å and 5 La at 2.47 to 2.81 Å. A 7-fold site of La is empty, 1.80 Å from the O and 2.97 Å from the C. Those two atoms are 1.32 Å apart. Of the host's other atoms, these have drawn together: O–La from 3.67 to 2.66 Å. Its largest moments, in μB, are 0.51 on C and 0.23 on O."}}, {"method": "HSE06", "charge": -5, "stable_for_fermi_levels_eV": [4.39, 5.31], "net_spin_μB": 0, "structure": "One C lies 0.53 Å from a 6-fold site of O, with 1 O at 1.38 Å and 5 La at 2.28 to 2.68 Å. A 7-fold site of La is empty, 3.25 Å from the C. Of the host's other atoms, these have drawn together: O–La from 3.67 to 2.64 Å.", "energy_eV": {"HSE06": 6032.375}, "of_which_Kumagai_Oba_correction_eV": 2.425, "nearest_atoms": ["C 0.00 -1.36 -0.90", "O 0.00 -0.31 0.01", "La 0.00 -3.22 -2.20", "O 0.00 3.78 1.71", "La -1.88 0.06 -2.05", "La 1.89 0.06 -2.05", "La 1.86 -1.94 0.94", "La -1.86 -1.94 0.94", "O 2.27 0.15 1.78", "O -2.27 0.15 1.78", "O -2.07 -2.18 -2.96", "O 2.07 -2.17 -2.96", "O -2.24 2.78 -0.64", "O 2.24 2.78 -0.64", "O 0.00 -3.23 1.68", "O 0.00 1.33 -2.71", "O 0.00 1.33 4.25", "La 0.00 3.56 -2.01", "O 1.97 -4.56 -0.62", "O -1.97 -4.56 -0.62"], "next_state_found": {"method": "HSE06", "higher_by_eV": {"HSE06": 0.05}, "net_spin_μB": 0, "structure": "One C lies 0.61 Å from a 6-fold site of O, with 1 O at 1.39 Å and 4 La at 2.24 to 2.67 Å. A 7-fold site of La is empty, 2.97 Å from the C. Of the host's other atoms, these have drawn together: O–La from 2.73 to 2.23 Å and O–La from 3.67 to 2.64 Å. Of the host's other atoms, these have drawn apart: La–O from 2.73 to 3.63 Å."}}, {"method": "HSE06", "charge": -6, "stable_for_fermi_levels_eV": null, "net_spin_μB": 1, "structure": "One C lies 0.49 Å from a 6-fold site of O, with 1 O at 1.39 Å and 5 La at 2.28 to 2.74 Å. A 7-fold site of La is empty, 3.21 Å from the C. Of the host's other atoms, these have drawn together: O–La from 3.67 to 2.57 Å. No atom near it has a moment of 0.1 μB.", "energy_eV": {"HSE06": 6037.948}, "of_which_Kumagai_Oba_correction_eV": 3.208}], "search": {"charges_tried": [-7, -6, -5, -4, -3, -2, -1, 0, 1, 2, 3, 4, 5], "r2SCAN_relaxations_in_the_small_cell": 856, "r2SCAN_relaxations_in_the_main_cell": 123, "HSE06_relaxations": 48}, "host_crystal": {"lattice": "relaxed in r²SCAN", "primitive_cell_Å": ["3.9357 0.0000 0.0000", "-1.9679 3.4085 0.0000", "0.0000 0.0000 6.1240"], "atoms_Å": ["La 0.0000 2.2723 1.5072", "La 1.9679 1.1362 4.6168", "O 0.0000 0.0000 0.0000", "O 0.0000 2.2723 3.9570", "O 1.9679 1.1362 2.1670"], "static_permittivity_in_r2SCAN_xx_yy_zz": [25.8, 25.8, 26.6], "supercells": {"small": {"atoms": 70, "nearest_image_Å": 10.4}, "main": {"atoms": 120, "nearest_image_Å": 13.6, "matrix": [[2, 4, 0], [2, -2, 0], [-1, -2, -2]], "k_point": [0.397, -0.188, -0.208]}, "large": {"atoms": 240, "nearest_image_Å": 17}}}, "notes_on_the_results": {"notes_with_values_in_HSE06_unless_they_name_another_method": ["C_La(+4) has another spin within 0.1 eV, so its spin is undecided.", "C_La(+2) wasn't searched in full, and its shape wasn't carried to further charges or to pairs, so a pair's binding against it may be too weak.", "C_La(-3) is metastable: in r²SCAN the same atoms are 0.21 eV lower as another defect, which isn't counted and wasn't itself searched. There: One O lies between the sites, with 4 La at 2.32 to 2.54 Å and 4 O at 2.86 to 2.94 Å. One O lies between the sites, with 1 C at 1.25 Å, 4 La at 2.67 to 3.20 Å and 5 O at 2.78 to 3.21 Å. One C lies 0.48 Å from a 4-fold site of O, with 1 O at 1.25 Å and 3 La at 2.58 to 2.68 Å. A 7-fold site of La is empty, 3.47 Å from the O, 1.87 Å from the O and 1.89 Å from the C. A 4-fold site of O is empty, 1.02 Å from the O, 2.12 Å from the O and 2.59 Å from the C. The two empty sites are 2.45 Å apart. Its largest moments, in μB, are 1.02 on C, 0.35 on O, 0.12 on La, 0.10 on La and 0.10 on La.", "C_La(-5) fits a point charge poorly, so its correction may be off by 0.2 eV, by a rough estimate.", "In r²SCAN, at some Fermi levels, the atoms of C_La are lower as another defect of charge -3, which isn't counted. There: One O lies between the sites, with 4 La at 2.32 to 2.54 Å and 4 O at 2.86 to 2.94 Å. One O lies between the sites, with 1 C at 1.25 Å, 4 La at 2.67 to 3.20 Å and 5 O at 2.78 to 3.21 Å. One C lies 0.48 Å from a 4-fold site of O, with 1 O at 1.25 Å and 3 La at 2.58 to 2.68 Å. A 7-fold site of La is empty, 3.47 Å from the O, 1.87 Å from the O and 1.89 Å from the C. A 4-fold site of O is empty, 1.02 Å from the O, 2.12 Å from the O and 2.59 Å from the C. The two empty sites are 2.45 Å apart. Its largest moments, in μB, are 1.02 on C, 0.35 on O, 0.12 on La, 0.10 on La and 0.10 on La.", "C_La(-5) has a state in which atoms of the host have left their sites, which isn't counted, whether the host or a guest holds the further electrons. It would lie under the more positive charges for a Fermi level above 4.13 eV. The state that is given lies 0.43 eV above it.", "C_La(-4) has a state in which atoms of the host have left their sites, which isn't counted, whether the host or a guest holds the further electrons. It would lie under the more positive charges for a Fermi level above 4.02 eV. The state that is given lies 0.32 eV above it.", "C_La(-3) has a state in which atoms of the host have left their sites, which isn't counted, whether the host or a guest holds the further electrons. It would lie under the more positive charges for a Fermi level above 4.02 eV. The state that is given lies 0.06 eV above it.", "C_La(+3) has a state in which atoms of the host have joined or left their sites, which isn't counted, whether the host or a guest holds the further holes. It would lie under the less positive charges for a Fermi level below 1.20 eV. The state that is given lies 1.30 eV above it.", "C_La(+5) has a state in which atoms of the host have joined or left their sites, which isn't counted, whether the host or a guest holds the further holes. It would lie under the less positive charges for a Fermi level below 0.83 eV.", "In HSE06 the host traps a hole by itself, 0.28 eV from the band's edge, so a further one that a defect holds no more than 0.05 eV deeper isn't counted."]}, "run_times": ["search of many r²SCAN relaxations, four at a time, in the small cell, 13 runs (70 atoms): 1,343 to 5,786 s each on 16 vCPUs (AMD EPYC).", "r²SCAN relaxation, in the main cell, 124 runs: 55 to 734 s each on 8 vCPUs (AMD EPYC, Intel Xeon).", "HSE06 band edges, in the primitive cell (5 atoms): 10 s on 32 vCPUs (AMD EPYC).", "r²SCAN band edges, in the primitive cell, 2 runs (5 atoms): 4 to 11 s each on 32 vCPUs (AMD EPYC).", "HSE06 relaxation, in the main cell, 49 runs: 6 to 37 s each on one H100.", "r²SCAN relaxation, in the large cell, 11 runs: 5 to 15 s each on one H100.", "PBE0 relaxation, in the main cell, 11 runs: 5 to 19 s each on one H100.", "PBE0 band edges, in the primitive cell (5 atoms): 8 s on 32 vCPUs (AMD EPYC)."]}